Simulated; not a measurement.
{"material": "amorphous Ti₉₂Nb₈ oxide", "family": "optical oxide films and glasses", "design": {"base": "Ti", "second": "Nb", "second_percent": 8, "third": null, "third_percent": 0, "fourth": null, "fourth_percent": 0}, "nominal_atomic_percent": {"Nb": 2.63, "O": 67.11, "Ti": 30.26}, "method": "One cell of this glass, which learned potentials quenched from the melt and DFT then relaxed. One cell's values scatter about the glass's. Springs kept the hot anions from pairing. So fast a quench leaves more disorder than a real glass has, and the composition may really crystallise or unmix. VASP then calculated the cells in r²SCAN+rVV10 at one k-point, without spin. A cell counts as relaxed if no force is over 0.15 eV/Å. A learned potential proposes how the ions follow a strain or a field, and directions in which it slides are pinned. That can leave one cell's modulus a fifth too high. The moduli are Voigt's averages, an upper bound. Neighbours are counted within 1.32 times the cation's usual distance to its three nearest anions, and their means are over the cations. The mean bond length averages each kind of bond's median. The formation energy is from the elements' crystals and molecules, whose runs had their own cutoff and k-meshes, with no correction. The electrons' responses are plain r²SCAN's. The spectrum is of independent electrons on a finer mesh, with the empty bands raised by HSE06's shift. Tauc's line is fitted where α is 30,000 to 200,000 per cm, and no gap is given where it ends well below the cells' lowest transitions. The index is at 633 nm, from ε∞ in a finite field, with that spectrum's dispersion.", "check_against_measurements": {"summary": "Against measurements on dense films and bulk glasses of oxides and oxynitrides, this method's mean error, and its root-mean-square error in a change, were: density 1% low and 5% (45 cases); Young's modulus 18% low and 21% (29 cases); index 1% high and 3% (34 cases); dielectric constant κ 3% low and 37% (76 cases); Tauc gap 13% low and 23% (31 cases, and 1 with no value). Over amorphous materials of all sorts, they were 1% high and 2% for 50 bond lengths, and 1% high and 13% for 53 coordination numbers. No formation energy or thermal conductivity was compared.", "properties": {"density": {"bar": "met", "least_change_taken_as_resolved": "12%"}, "Young's modulus": {"bar": "missed, with an error in a change of 21% (23% among films), against a bar of 11% and 64% for predicting no change", "least_change_taken_as_resolved": "26%"}, "refractive index": {"bar": "missed, with an error in a change of 4.1% among films, against a bar of 3.5% and 19% for predicting no change", "least_change_taken_as_resolved": "7%"}, "dielectric constant κ": {"bar": "missed, with an error in a change of 37% (45% among films), against a bar of 15% and 90% for predicting no change", "least_change_taken_as_resolved": "57%"}, "Tauc gap": {"bar": "missed, with an error in a change of 23%, against a bar of 9% and 39% for predicting no change", "least_change_taken_as_resolved": "26%"}, "mean bond length": {"bar": "missed, with an error in a change of 2.7% among films, against a bar of 2% and 22% for predicting no change", "least_change_taken_as_resolved": "4%"}, "mean coordination number": {"bar": "missed, with an error in a change of 13% (15% among films), against a bar of 10% and 69% for predicting no change", "least_change_taken_as_resolved": "17%"}}}, "atoms_in_the_cell": {"Nb": 2, "O": 67, "Ti": 31}, "density_g_per_cm3": 4.048, "youngs_modulus_gpa": 128.168, "mean_coordination": 5.818, "mean_bond_length_angstrom": 1.96, "formation_energy_ev_per_atom": -3.257, "static_dielectric_constant": 26.641, "refractive_index": 2.428, "tauc_gap_ev": 4.025, "bulk_modulus_gpa": 102.006, "shear_modulus_gpa": 49.655, "electronic_dielectric_constant": 5.538, "hse06_gap_between_levels_at_gamma_ev": 3.978, "failures": [], "structure_from_the_learned_potential": {"cubic_cell_side_angstrom": 10.388, "positions_angstrom": {"Nb": [[3.52, 7.543, 9.523], [1.073, 2.347, 5.327]], "O": [[4.941, 4.396, 0.39], [8.28, 4.34, 2.351], [1.099, 2.041, 2.203], [7.734, 0.851, 9.363], [8.589, 9.859, 0.748], [4.474, 0.903, 3.51], [9.952, 5.868, 9.515], [2.646, 3.302, 4.339], [3.116, 0.785, 1.372], [2.591, 6.706, 7.801], [9.854, 1.18, 4.451], [3.48, 5.043, 6.147], [7.482, 7.671, 3.225], [4.134, 4.151, 8.348], [3.445, 5.648, 3.183], [6.677, 3.047, 7.744], [7.214, 7.907, 0.404], [8.141, 0.778, 6.563], [9.314, 9.485, 3.283], [5.796, 8.237, 5.792], [10.264, 3.583, 4.402], [4.107, 8.647, 7.932], [0.531, 4.813, 1.184], [0.643, 6.274, 4.441], [6.918, 2.198, 2.625], [5.334, 6.81, 8.938], [2.771, 3.542, 1.371], [2.468, 0.22, 8.557], [2.493, 5.796, 10.001], [7.628, 2.768, 4.843], [4.661, 8.788, 3.164], [5.965, 5.428, 4.609], [1.672, 3.437, 9.048], [6.68, 2.733, 0.236], [6.529, 9.511, 8.18], [5.475, 0.819, 6.229], [6.142, 0.124, 1.255], [8.759, 8.74, 5.775], [1.064, 8.794, 6.616], [6.777, 0.083, 4.261], [9.083, 1.526, 2.05], [3.764, 9.185, 0.204], [8.009, 7.624, 8.211], [9.515, 3.15, 0.017], [9.67, 9.417, 8.658], [0.805, 9.752, 1.352], [9.678, 7.114, 1.409], [3.492, 9.858, 5.814], [9.983, 6.48, 7.028], [6.323, 5.65, 1.957], [1.991, 6.896, 1.769], [5.34, 3.283, 5.499], [4.431, 6.878, 0.781], [2.73, 2.007, 6.815], [4.922, 1.469, 8.716], [1.481, 8.917, 3.634], [8.423, 5.336, 4.91], [6.807, 5.827, 7.115], [8.787, 4.286, 7.064], [3.157, 7.362, 5.091], [7.544, 5.253, 9.859], [0.23, 1.675, 6.907], [4.812, 3.314, 2.986], [1.598, 8.211, 9.798], [1.16, 4.174, 6.497], [1.903, 1.018, 4.194], [0.914, 1.292, 10.064]], "Ti": [[7.024, 4.321, 6.076], [9.804, 8.337, 7.169], [7.635, 1.188, 0.912], [3.844, 0.658, 7.288], [6.828, 1.088, 7.67], [2.936, 2.178, 2.835], [1.039, 3.026, 0.606], [8.814, 2.718, 3.392], [5.074, 9.574, 4.764], [6.216, 6.427, 0.211], [9.152, 4.736, 0.581], [2.0, 10.141, 0.099], [0.821, 6.733, 0.33], [4.555, 10.019, 1.818], [0.58, 0.02, 3.051], [2.561, 4.819, 7.775], [8.564, 8.408, 1.938], [5.42, 3.184, 9.122], [10.199, 5.19, 5.629], [7.339, 5.935, 3.548], [2.001, 7.184, 3.658], [6.157, 3.759, 1.72], [5.882, 1.998, 4.28], [6.158, 7.809, 7.501], [4.135, 4.573, 4.629], [8.468, 10.292, 4.938], [3.341, 5.355, 1.356], [8.041, 9.306, 9.412], [2.758, 8.222, 6.567], [1.371, 1.774, 8.297], [8.535, 5.703, 8.165]]}}, "structure_relaxed_by_dft": {"cubic_cell_side_angstrom": 10.399, "positions_angstrom": {"Nb": [[3.531, 7.537, 9.528], [1.062, 2.342, 5.339]], "O": [[4.928, 4.398, 0.406], [8.299, 4.336, 2.351], [1.089, 2.044, 2.207], [7.732, 0.86, 9.377], [8.584, 9.884, 0.746], [4.484, 0.899, 3.536], [9.948, 5.876, 9.532], [2.632, 3.312, 4.334], [3.111, 0.772, 1.398], [2.585, 6.711, 7.812], [9.876, 1.191, 4.461], [3.467, 5.046, 6.154], [7.477, 7.68, 3.216], [4.142, 4.157, 8.367], [3.47, 5.659, 3.187], [6.696, 3.057, 7.74], [7.222, 7.915, 0.388], [8.168, 0.778, 6.566], [9.326, 9.513, 3.283], [5.822, 8.258, 5.801], [10.276, 3.596, 4.416], [4.139, 8.613, 7.942], [0.502, 4.815, 1.164], [0.694, 6.281, 4.476], [6.909, 2.203, 2.645], [5.342, 6.781, 8.955], [2.748, 3.554, 1.386], [2.5, 0.225, 8.561], [2.501, 5.802, 10.016], [7.63, 2.781, 4.867], [4.644, 8.797, 3.167], [5.975, 5.399, 4.593], [1.67, 3.442, 9.05], [6.687, 2.752, 0.248], [6.547, 9.534, 8.17], [5.496, 0.836, 6.232], [6.139, 0.129, 1.267], [8.771, 8.741, 5.774], [1.067, 8.815, 6.615], [6.784, 0.074, 4.28], [9.075, 1.54, 2.073], [3.765, 9.189, 0.2], [8.013, 7.636, 8.217], [9.52, 3.116, 0.019], [9.679, 9.433, 8.669], [0.803, 9.783, 1.353], [9.705, 7.182, 1.409], [3.51, 9.874, 5.848], [9.995, 6.497, 7.04], [6.343, 5.637, 1.942], [1.979, 6.86, 1.779], [5.318, 3.281, 5.507], [4.438, 6.889, 0.784], [2.733, 2.033, 6.81], [4.938, 1.498, 8.722], [1.489, 8.915, 3.631], [8.441, 5.365, 4.897], [6.807, 5.84, 7.104], [8.795, 4.306, 7.064], [3.199, 7.384, 5.1], [7.553, 5.254, 9.846], [0.242, 1.652, 6.917], [4.785, 3.302, 2.987], [1.605, 8.214, 9.812], [1.142, 4.169, 6.508], [1.919, 1.014, 4.205], [0.95, 1.298, 10.081]], "Ti": [[7.025, 4.328, 6.082], [9.822, 8.355, 7.171], [7.642, 1.188, 0.916], [3.855, 0.691, 7.285], [6.854, 1.1, 7.673], [2.944, 2.178, 2.847], [1.038, 3.019, 0.616], [8.814, 2.737, 3.416], [5.075, 9.578, 4.772], [6.232, 6.431, 0.207], [9.147, 4.704, 0.568], [2.002, 10.136, 0.093], [0.803, 6.738, 0.329], [4.55, 10.01, 1.808], [0.597, 0.023, 3.062], [2.563, 4.817, 7.773], [8.567, 8.442, 1.949], [5.441, 3.208, 9.127], [10.207, 5.196, 5.635], [7.345, 5.944, 3.545], [2.031, 7.186, 3.663], [6.143, 3.748, 1.737], [5.874, 1.989, 4.299], [6.155, 7.817, 7.514], [4.126, 4.575, 4.627], [8.48, 10.301, 4.948], [3.352, 5.363, 1.345], [8.048, 9.322, 9.412], [2.764, 8.222, 6.577], [1.387, 1.777, 8.309], [8.546, 5.732, 8.169]]}}, "run_times": ["melt and quench on the learned potential PET-MAD-S 1.6, 6 runs (100 to 101 atoms): 7,692 to 8,752 s each on 4 vCPUs (AMD EPYC).", "r²SCAN+rVV10 relaxation in VASP, 6 runs (100 to 101 atoms): 389 to 8,780 s each on 16 vCPUs (AMD EPYC, Intel Xeon).", "r²SCAN response to a field in VASP, 4 runs (100 to 101 atoms): 1,109 to 1,832 s each on 16 vCPUs (AMD EPYC, Intel Xeon).", "r²SCAN+rVV10 force constants in VASP, 4 runs (100 to 101 atoms): 768 to 2,057 s each on 16 vCPUs (AMD EPYC, Intel Xeon).", "r²SCAN+rVV10 elastic constants in VASP, 6 runs (100 to 101 atoms): 2,105 to 4,364 s each on 16 vCPUs (AMD EPYC, Intel Xeon).", "HSE06 levels in VASP, 4 runs (100 to 101 atoms): 173 to 356 s each on 16 vCPUs (AMD EPYC, Intel Xeon).", "r²SCAN optical spectrum in VASP, 4 runs (100 to 101 atoms): 622 to 1,093 s each on 16 vCPUs (AMD EPYC, Intel Xeon)."]}